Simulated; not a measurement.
{"formula": "C15H17FN2O2", "space_group": "P-1", "property": "orbital make-up of the electronic states", "method": {"name": "r²SCAN+rVV10, with Löwdin's projections of the states", "program": "our DFT code", "known_error": "In our tests on 61 crystals, our DFT code and VASP agreed within 0.05 eV on a centre and 1 point on a share nine times in ten, but another choice of orbitals often changes a share by 10 to 60% of itself, and typically moves a centre by 0.1 eV, or by 0.3 for an early metal's d and 0.7 for a metal's p."}, "notes": ["Our DFT code projects the states on free atoms' orbitals, made orthogonal by Löwdin's method, and our own script averages over energy, so counts and shares are approximate.", "A shell's centre is the mean energy of the middle 80% of its filled states, over all its element's atoms, and its marks are the means around their 10% and 90% points. Its count includes its share of the bonds, so a formally empty shell has one too.", "Energies are from the valence-band top, and states are counted down to −12 eV. A shell may have gaps between its marks, so its centre is a mean and needn't be a level. Weight in a distant band can pull a mark far out, and the centre too.", "The shares of the highest filled and the lowest empty state are means over any states that are degenerate with them. Those within 0.3 eV can differ, since a flatter band nearby can outweigh that state.", "The rest of the states lies in shells that aren't named, such as most elements' outer s, or in no orbital, as between the atoms.", "The remaining notes are on the crystal's structure and ground state.", "In a crystal of molecules, the gap in r²SCAN+rVV10 was typically 35 to 45% narrower than by G₀W₀ in our tests."], "caution": "Some of these results are doubtful; see the notes after them.", "structure": {"cell": {"a": 9.324, "b": 9.333, "c": 9.453, "alpha": 112.16, "beta": 92.31, "gamma": 117.78}, "sites": [["C", "2i", 0.0132, 0.1465, 0.4316], ["C", "2i", 0.0093, 0.7965, 0.9791], ["C", "2i", 0.0413, 0.6946, 0.3262], ["C", "2i", 0.0706, 0.2757, 0.5929], ["C", "2i", 0.1576, 0.9482, 0.6462], ["C", "2i", 0.172, 0.3383, 0.1121], ["C", "2i", 0.1583, 0.1436, 0.3878], ["C", "2i", 0.1666, 0.0316, 0.2369], ["C", "2i", 0.209, 0.7875, 0.4033], ["C", "2i", 0.2658, 0.9132, 0.5633], ["C", "2i", 0.2944, 0.2665, 0.5214], ["C", "2i", 0.3118, 0.7022, 0.7676], ["C", "2i", 0.3717, 0.6261, 0.8521], ["C", "2i", 0.4754, 0.7513, 0.0188], ["C", "2i", 0.4709, 0.3127, 0.5501], ["H", "2i", 0.0744, 0.7299, 0.9938], ["H", "2i", 0.0765, 0.8812, 0.922], ["H", "2i", 0.1777, 0.4236, 0.2318], ["H", "2i", 0.2039, 0.05, 0.768], ["H", "2i", 0.2389, 0.2711, 0.1216], ["H", "2i", 0.2362, 0.4237, 0.055], ["H", "2i", 0.2253, 0.7374, 0.8239], ["H", "2i", 0.25, 0.6117, 0.6425], ["H", "2i", 0.2942, 0.7638, 0.337], ["H", "2i", 0.3984, 0.9861, 0.6223], ["H", "2i", 0.402, 0.7984, 0.0892], ["H", "2i", 0.4205, 0.8279, 0.7809], ["H", "2i", 0.4167, 0.1286, 0.9789], ["H", "2i", 0.4435, 0.5549, 0.445], ["H", "2i", 0.4832, 0.2109, 0.4561], ["H", "2i", 0.5179, 0.6858, 0.0693], ["H", "2i", 0.51, 0.3222, 0.6653], ["O", "2i", 0.0129, 0.9124, 0.1341], ["O", "2i", 0.2939, 0.0395, 0.2012], ["N", "2i", 0.2412, 0.3476, 0.6415], ["N", "2i", 0.3451, 0.4645, 0.7966], ["F", "2i", 0.0125, 0.4226, 0.8295]], "relaxed_in": "r²SCAN+rVV10", "starting_structure": "a measured one from the Crystallography Open Database"}, "values": {"filled_shells": {"C 2p": {"electrons_per_atom": 2.8, "centre_eV": -5.28, "lower_mark_eV": -9.1, "upper_mark_eV": -1.7}, "H 1s": {"electrons_per_atom": 0.7, "centre_eV": -5.47, "lower_mark_eV": -9.5, "upper_mark_eV": -3.3}, "O 2p": {"electrons_per_atom": 4.5, "centre_eV": -4.15, "lower_mark_eV": -8.4, "upper_mark_eV": -1.4}, "N 2p": {"electrons_per_atom": 3.2, "centre_eV": -5.31, "lower_mark_eV": -10.7, "upper_mark_eV": -1.1}, "F 2p": {"electrons_per_atom": 5.2, "centre_eV": -6.47, "lower_mark_eV": -9.7, "upper_mark_eV": -3.6}}, "shares_within_0.3_eV_of_the_valence_band_top_percent": {"C 2p": 65, "N 2p": 22, "O 2p": 7, "F 2p": 3, "H 1s": 1, "the rest": 3}, "shares_within_0.3_eV_of_the_conduction_band_bottom_percent": {"C 2p": 67, "N 2p": 10, "O 2p": 10, "H 1s": 7, "the rest": 4}, "shares_of_the_highest_filled_state_percent": {"C 2p": 68, "N 2p": 17, "O 2p": 9, "F 2p": 2, "H 1s": 1, "the rest": 3}, "shares_of_the_lowest_empty_state_percent": {"C 2p": 70, "O 2p": 11, "H 1s": 7, "N 2p": 7, "the rest": 4}}, "ground_state": {"method": "r²SCAN+rVV10", "program": "our DFT code", "energy_above_hull_meV_per_atom": 220, "magnetic_order": "none"}, "notes_on_the_results": {"notes": ["What a shell has below the lowest energy that is counted, as in the 2s bands of N, O and F, is left out, so its count can be short. That limit may run through a band here, so the marks and centres of N 2p may depend on it.", "The remaining notes are on the crystal's structure and ground state.", "Its volume ends 9% smaller than in the measured structure from which it began. The calculation leaves out thermal and zero-point expansion."]}, "run_times": {"this_property": ["Our DFT code, r²SCAN+rVV10 single point with density of states (74 atoms, 48 k-points, 392-point k-mesh for the density of states): 2.6 min on 16 vCPUs (AMD EPYC)."]}}